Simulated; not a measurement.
{"series": "Mn in place of Ru at the interfaces of RuAl (CsCl type)", "what_changes": "the other material or the faces that meet", "about": "These values are gathered from the members' own records, and the series may have further members that aren't given here. A pair of members is compared in the methods that have both. The methods disagree on it if two put it in opposite orders, each by more than any stated margin, and it's otherwise too close to tell if one is within that margin. Signs are counted likewise. A percentage is null where the mean size is within the margin. Agreement between methods doesn't show that they're right.", "quantities": [{"quantity": "segregation energy, in eV: the guest's lowest form at the interface less its lowest in the bulk, so negative where it's bound", "methods_and_checks": ["r²SCAN relaxations, from a learned potential's search, with the other methods as single points on those structures, scaled to their own lattices. They're at 0 K, with one guest in a small periodic cell. A guest is kept to its named sort of site, in the bulk too, though it may prefer another. In our tests on 6 cases at interfaces, twice the area moved the lowest segregation energy by 0.04 eV on average (8% of the mean size, and at most 0.11 eV), and the change in the work of separation by 0.07 eV on average (8% of the mean size, and at most 0.18 eV). Harder searches on other potentials found a form over 0.05 eV lower, in the bulk or at the interface, in none of 20 random cases, and on the faces in 4 of 20. None of those tests had a compound wire or SiO2. Too few measurements could be compared to pass or fail our segregation energies at interfaces. Against the only one, a loosely measured enthalpy at Al's interface with Al₂O₃, r²SCAN bound the guest too weakly, by 57% of the measured size."], "members": [{"member": "coincidence interface of RuAl(110) with N-terminated TiN(111)", "r²SCAN": -0.77, "PBEsol": -0.74, "RPBE": -0.68}, {"member": "coincidence interface of RuAl(110) with Si-terminated 3C-SiC(111)", "r²SCAN": -0.16, "PBEsol": -0.17, "RPBE": -0.16}, {"member": "coincidence interface of RuAl(110) with Ti-terminated TiN(111)", "r²SCAN": 0.11, "PBEsol": 0.04, "RPBE": 0.06}, {"member": "coincidence interface of RuAl(110) with Ti(0001)", "r²SCAN": 0.12, "PBEsol": 0.07, "RPBE": 0.1}, {"member": "coincidence interface of RuAl(110) with Ta-terminated WC-type TaN(0001)", "r²SCAN": 0.12, "PBEsol": 0.07, "RPBE": 0.09}, {"member": "metastable form of the coincidence interface of RuAl(110) with O-terminated α-quartz SiO2(0001)", "note": "The clean interface is only metastable. In r²SCAN and RPBE, at the interface, the cell without the guest is magnetic, which may be an artefact. The clean interface already has Ru on sites of the crystal's Al (0.5 to 2.6 Å from the plane). Sites here are named by their atoms in the clean cell. So a guest or vacancy in such an atom's place is really on the other sublattice, and its binding includes that antisite's removal, while the other element in its place restores the crystal's order.", "r²SCAN": -1.81, "PBEsol": -1.49, "RPBE": -1.54}, {"member": "coincidence interface of RuAl(110) with O-terminated α-quartz SiO2(0001)", "note": "In r²SCAN and RPBE, at the interface, the cell without the guest is magnetic, which may be an artefact. The clean interface already has Ru on sites of the crystal's Al (2.4 to 2.6 Å from the plane). Sites here are named by their atoms in the clean cell. So a guest or vacancy in such an atom's place is really on the other sublattice, and its binding includes that antisite's removal, while the other element in its place restores the crystal's order.", "r²SCAN": -1.51, "PBEsol": -1.17, "RPBE": -1.17}], "agreement": {"margin": 0.05, "PBEsol against r²SCAN": {"on_each_member's_sign": {"agree": 6, "disagree": 0, "too_close_to_tell": 1}, "on_each_pair's_order": {"agree": 18, "disagree": 0, "too_close_to_tell": 3}, "mean_difference": 0.0729, "mean_absolute_difference_as_percent_of_the_mean_size": 18.9, "mean_absolute_difference_in_changes_between_members_as_percent_of_their_mean_size": 20.6}, "RPBE against r²SCAN": {"on_each_member's_sign": {"agree": 7, "disagree": 0}, "on_each_pair's_order": {"agree": 18, "disagree": 0, "too_close_to_tell": 3}, "mean_difference": 0.0857, "mean_absolute_difference_as_percent_of_the_mean_size": 17.4, "mean_absolute_difference_in_changes_between_members_as_percent_of_their_mean_size": 18.9}}}, {"quantity": "change in the ideal work of separation, in eV for each guest, when the interface is parted into two free faces, with the guest on the face of the wire", "methods_and_checks": ["r²SCAN relaxations, from a learned potential's search, with the other methods as single points on those structures, scaled to their own lattices. They're at 0 K, with one guest in a small periodic cell. A guest is kept to its named sort of site, in the bulk too, though it may prefer another. In our tests on 6 cases at interfaces, twice the area moved the lowest segregation energy by 0.04 eV on average (8% of the mean size, and at most 0.11 eV), and the change in the work of separation by 0.07 eV on average (8% of the mean size, and at most 0.18 eV). Harder searches on other potentials found a form over 0.05 eV lower, in the bulk or at the interface, in none of 20 random cases, and on the faces in 4 of 20. None of those tests had a compound wire or SiO2. This sort missed its lab check, of the sign of a guest's effect on adhesion. With the guest in the lowest form that counted on either face, r²SCAN (in some cases r²SCAN+rVV10) had the right sign in 12 of 13 cases where it lowers a measured adhesion, and in 6 of 11 where it raises one (3 of 11 before we found values on oxides' faces unsound, and stopped counting them). With the guest kept on the wire's face those were 9 of 13 and 9 of 11. Most of the measurements are loose, and a bare face can be far more reactive than a real one."], "members": [{"member": "coincidence interface of RuAl(110) with N-terminated TiN(111)", "note": "In r²SCAN, on the faces, the cell without the guest is magnetic, which may be an artefact.", "r²SCAN": 0.23, "PBEsol": 0.36, "RPBE": 0.3}, {"member": "coincidence interface of RuAl(110) with Si-terminated 3C-SiC(111)", "r²SCAN": -0.41, "PBEsol": -0.22, "RPBE": -0.25}, {"member": "coincidence interface of RuAl(110) with Ti-terminated TiN(111)", "r²SCAN": -0.66, "PBEsol": -0.41, "RPBE": -0.46}, {"member": "coincidence interface of RuAl(110) with Ti(0001)", "r²SCAN": -0.68, "PBEsol": -0.44, "RPBE": -0.49}, {"member": "coincidence interface of RuAl(110) with Ta-terminated WC-type TaN(0001)", "note": "In r²SCAN, on the faces, the cell without the guest is magnetic, which may be an artefact. The clean RuAl parts more easily within itself, so this isn't where the joint would break, and its own atoms may also gain by staying on the other face.", "r²SCAN": -0.66, "PBEsol": -0.44, "RPBE": -0.47}, {"member": "metastable form of the coincidence interface of RuAl(110) with O-terminated α-quartz SiO2(0001)", "r²SCAN": 0.44, "PBEsol": 0.13, "RPBE": 0.25}, {"member": "coincidence interface of RuAl(110) with O-terminated α-quartz SiO2(0001)", "note": "In r²SCAN and RPBE, at the interface, the cell without the guest is magnetic, which may be an artefact. In r²SCAN and RPBE, on the faces, the cell without the guest is magnetic, which may be an artefact. The clean RuAl parts more easily within itself, so this isn't where the joint would break, and its own atoms may also gain by staying on the other face. So its faces are metastable, and the value of a guest that disturbs them is unsure by up to about 1.3 eV. The bare oxygen-rich face is far more reactive than a real one, and the lowest way of pairing its oxygens wasn't searched for. The clean interface already has Ru on sites of the crystal's Al (2.4 to 2.6 Å from the plane). Sites here are named by their atoms in the clean cell. So a guest or vacancy in such an atom's place is really on the other sublattice, and its binding includes that antisite's removal, while the other element in its place restores the crystal's order.", "r²SCAN": 0.63, "PBEsol": 0.55, "RPBE": 0.49}], "agreement": {"margin": 0.05, "PBEsol against r²SCAN": {"on_each_member's_sign": {"agree": 7, "disagree": 0}, "on_each_pair's_order": {"agree": 17, "disagree": 1, "too_close_to_tell": 3}, "mean_difference": 0.0914, "mean_absolute_difference_as_percent_of_the_mean_size": 38.3, "mean_absolute_difference_in_changes_between_members_as_percent_of_their_mean_size": 34.3}, "RPBE against r²SCAN": {"on_each_member's_sign": {"agree": 7, "disagree": 0}, "on_each_pair's_order": {"agree": 17, "disagree": 0, "too_close_to_tell": 4}, "mean_difference": 0.0686, "mean_absolute_difference_as_percent_of_the_mean_size": 30.7, "mean_absolute_difference_in_changes_between_members_as_percent_of_their_mean_size": 27.8}}}]}